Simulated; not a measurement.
{"formula": "TaICl3", "space_group": "Immm", "property": "Bader charges", "method": {"name": "r²SCAN+rVV10, with Bader's analysis of the density", "program": "our DFT code", "known_error": "In our tests on over 100 crystals, our DFT code's and VASP's mean charges of an element differed by 0.01 e in the median, and by about 0.3 e at most, in perchlorates, where our DFT code's match a calculation with all the electrons."}, "notes": ["A Bader charge is not an oxidation state: in a salt it's usually smaller, and in an alloy it also counts how the atoms share the space.", "Our own script averages the atoms' charges, and gives any maximum of the density on a bond between two like atoms of a non-metal or metalloid to those atoms.", "The values leave out spin–orbit coupling.", "The remaining notes are on the crystal's structure and ground state.", "The gap of a halide in r²SCAN+rVV10 is typically 25 to 35% too narrow, by our tests."], "structure": {"cell": {"a": 7.156, "b": 8.07, "c": 9.682}, "sites": [["Ta", "4e", 0.2943, 0, 0], ["I", "4i", 0, 0, 0.2035], ["Cl", "4j", 0.5, 0, 0.2], ["Cl", "8n", 0.2624, 0.2843, 0]], "relaxed_in": "r²SCAN+rVV10", "starting_structure": "a calculated one, made by putting other elements into a structure from the Materials Project or the Crystallography Open Database and relaxing it with the learned potential PET-OMat"}, "values": {"mean_charges_e": {"Ta": 2.06, "I": -0.39, "Cl": -0.56}, "mean_basin_volumes_Å3": {"Ta": 12.8, "I": 39.9, "Cl": 28.9}}, "ground_state": {"method": "r²SCAN+rVV10", "program": "our DFT code", "energy_above_hull_meV_per_atom": 17, "magnetic_order": "none"}, "run_times": {"this_property": ["Our DFT code, r²SCAN+rVV10 single point with Bader charges (10 atoms, 144 k-points): 40 s on 4 vCPUs (Intel Xeon)."]}}